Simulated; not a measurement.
{"formula": "CuGa8", "space_group": "I4/mmm", "property": "relaxed structure and formation energy", "method": {"name": "r²SCAN", "program": "dft", "known_error": "On alloys and other crystals with few anions or none in our tests, it missed measured formation enthalpies by 0.05 eV per atom and volumes by 1.5% on average. Its competing phases and elements may have used any of our builds. Put on one zero, their energies agreed within 0.13 meV per atom in nine of ten, but about one magnetic run in fifty ended in another state."}, "notes": ["A learned potential took the relaxation's first steps, and DFT finished it. No distortion of lower symmetry was looked for, except any that an order of spins or orbitals brings, so the crystal may be unstable against one.", "The hull is built from a list of measured and predicted phases of these elements, in the same method. Most of those were relaxed by a learned potential and then loosely by DFT, which in a few left the potential's cell as it was.", "In our tests the cohesive energies of 22 transition metals missed by 0.4 eV per atom on average, and a compound carries its elements' errors in proportion.", "The states at the Fermi level are averaged over about 0.1 eV.", "A label such as Ga1 counts that element's sites, in the structure's order.", "The formation energy is relative to fcc Cu and α-Ga.", "Our list of phases has no other structure of this formula, so none was compared."], "structure": {"cell": {"a": 8.652, "c": 4.014}, "sites": [["Cu", "2a", 0, 0, 0], ["Ga", "8h", 0.3408, 0.3408, 0], ["Ga", "8i", 0.3252, 0, 0]], "relaxed_in": "r²SCAN", "before_relaxation": {"source": "a guess, made by putting other elements into a known structure and scaling its cell", "space_group": "I4/mmm", "cell": {"a": 8.941, "c": 4.042}, "sites": [["Cu", "2a", 0, 0, 0], ["Ga", "8h", 0.34, 0.34, 0], ["Ga", "8i", 0.3274, 0, 0]]}}, "values": {"formation_energy_eV_per_atom": 0.128, "energy_above_hull_meV_per_atom": 161, "cohesive_energy_eV_per_atom": 2.83, "band_gap_eV": 0.0, "states_at_fermi_level_per_eV_per_atom": 0.3, "unenhanced_sommerfeld_coefficient_mJ_per_K2_per_mol_of_atoms": 0.71, "density_g_per_cm3": 6.87, "volume_Å3_per_atom": 16.69, "magnetic_order": "none", "dimensions_of_bonding": 3, "is_polar": false, "nearest_neighbours_Å": {"Ga–Ga": 2.75, "Cu–Ga": 2.8}, "neighbours": {"Cu": "12 Ga (8 at 2.80 and 4 at 2.81 Å) [cuboctahedron]", "Ga1": "10 Ga at 2.75 to 2.99 Å and 2 Cu at 2.80 Å [cuboctahedron]", "Ga2": "1 Cu at 2.81 Å and 11 Ga at 2.83 to 3.03 Å [cuboctahedron]"}, "lowest_mixture_of_other_formulas": [{"formula": "Ga", "share_of_atoms": 0.667}, {"formula": "CuGa2", "space_group": "Fm-3m", "share_of_atoms": 0.333, "formation_energy_eV_per_atom": -0.099, "structure_is_by_analogy": true}], "energy_above_that_mixture_meV_per_atom": 161}, "notes_on_the_results": {"notes": ["The CuGa₂ in the mixture lies 21 meV per atom below a measured form, which is in space group P4/mmm (COD 1524302).", "No moments survive from a start with parallel spins."]}, "run_times": {"relaxation_and_ground_state": ["The learned potential PET-MAD, first guess at the structure, which DFT may not use (9 atoms): 15 s on 4 vCPUs (AMD EPYC).", "r²SCAN single point, 3 runs (9 atoms): from 6 s (192 k-points, light settings) to 10 s (192 k-points, spin-polarised, light settings) on 4 vCPUs (AMD EPYC), summing to 25 s.", "r²SCAN relaxation, 2 runs (9 atoms, 7 steps): 9 s (320 k-points) and 13 s (648 k-points) on 16 vCPUs (AMD EPYC).", "r²SCAN single point with band energies (9 atoms, 320 k-points, bands at 150 k-points): 8 s on 16 vCPUs (AMD EPYC).", "Together these used 11 vCPU-minutes."]}}